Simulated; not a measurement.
{"series": "Permittivity and gap: perovskite ALuO₃, stress-free", "what_changes": "A", "about": "These values are gathered from the members' own records, and the series may have further members that aren't given here. A pair of members is compared in the methods that have both. The methods disagree on it if two put it in opposite orders, each by more than any stated margin, and it's otherwise too close to tell if one is within that margin. Signs are counted likewise. A percentage is null where the mean size is within the margin. Agreement between methods doesn't show that they're right.", "quantities": [{"quantity": "1000 over the mean static permittivity", "methods_and_checks": ["DFT in VASP at 0 K, in small ordered cells, from structures that the learned potential PET-MAD proposed. Each functional has its own relaxations. A ferroelectric cell's permittivity is that of one frozen domain. So a dopant or strain that makes it more polar can lower it here, and yet raise it at room temperature, by bringing the Curie point nearer. No such permittivity has a check against measurements. Of the checks against measurements that bear on such cells, r²SCAN+rVV10 passed 2 and missed none, as the members' records say."], "members": [{"member": "La", "r²SCAN+rVV10": 34.4, "PBEsol": 32.3, "LDA": 34.3}, {"member": "Nd", "r²SCAN+rVV10": 40.9, "PBEsol": 39.9, "LDA": 42.4}], "agreement": {"margin": 0.5, "all methods": {"on_each_member's_sign": {"agree": 2, "disagree": 0}, "on_each_pair's_order": {"agree": 1, "disagree": 0}}, "PBEsol against r²SCAN+rVV10": {"on_each_member's_sign": {"agree": 2, "disagree": 0}, "on_each_pair's_order": {"agree": 1, "disagree": 0}, "mean_difference": -1.55, "mean_absolute_difference_as_percent_of_the_mean_size": 4.1, "mean_absolute_difference_in_changes_between_members_as_percent_of_their_mean_size": 16.9}, "LDA against r²SCAN+rVV10": {"on_each_member's_sign": {"agree": 2, "disagree": 0}, "on_each_pair's_order": {"agree": 1, "disagree": 0}, "mean_difference": 0.7, "mean_absolute_difference_as_percent_of_the_mean_size": 2.1, "mean_absolute_difference_in_changes_between_members_as_percent_of_their_mean_size": 24.6}}}, {"quantity": "the permittivity between fields of ±1 MV/cm along the most polarisable axis", "methods_and_checks": ["DFT in VASP at 0 K, in small ordered cells, from structures that the learned potential PET-MAD proposed. Each functional has its own relaxations. For such cells it has no check against measurements."], "members": [{"member": "La", "r²SCAN+rVV10": 32.7, "PBEsol": 36.3, "LDA": 33.9}, {"member": "Nd", "r²SCAN+rVV10": 27.8, "PBEsol": 29.0, "LDA": 26.7}], "agreement": {"margin": 1.0, "all methods": {"on_each_member's_sign": {"agree": 2, "disagree": 0}, "on_each_pair's_order": {"agree": 1, "disagree": 0}}, "PBEsol against r²SCAN+rVV10": {"on_each_member's_sign": {"agree": 2, "disagree": 0}, "on_each_pair's_order": {"agree": 1, "disagree": 0}, "mean_difference": 2.4, "mean_absolute_difference_as_percent_of_the_mean_size": 7.9, "mean_absolute_difference_in_changes_between_members_as_percent_of_their_mean_size": 49.0}, "LDA against r²SCAN+rVV10": {"on_each_member's_sign": {"agree": 2, "disagree": 0}, "on_each_pair's_order": {"agree": 1, "disagree": 0}, "mean_difference": 0.05, "mean_absolute_difference_as_percent_of_the_mean_size": 3.8, "mean_absolute_difference_in_changes_between_members_as_percent_of_their_mean_size": 46.9}}}, {"quantity": "the gap, in eV", "methods_and_checks": ["DFT in VASP at 0 K, in small ordered cells, from structures that the learned potential PET-MAD proposed. Each functional has its own relaxations, but for the hybrids and any G₀W₀, which are on the r²SCAN+rVV10 structures. Of the checks against measurements that bear on such cells, HSE06 passed 1 and missed none, as the members' records say."], "members": [{"member": "La", "r²SCAN+rVV10": 5.12, "PBEsol": 4.51, "LDA": 4.44, "HSE06": 6.59, "dielectric-dependent hybrid": 6.97}, {"member": "Nd", "r²SCAN+rVV10": 5.53, "PBEsol": 4.87, "LDA": 4.97, "HSE06": 6.52, "dielectric-dependent hybrid": 6.97}], "agreement": {"margin": 0.02, "all methods": {"on_each_member's_sign": {"agree": 2, "disagree": 0}, "on_each_pair's_order": {"agree": 0, "disagree": 1}}, "PBEsol against r²SCAN+rVV10": {"on_each_member's_sign": {"agree": 2, "disagree": 0}, "on_each_pair's_order": {"agree": 1, "disagree": 0}, "mean_difference": -0.635, "mean_absolute_difference_as_percent_of_the_mean_size": 11.9, "mean_absolute_difference_in_changes_between_members_as_percent_of_their_mean_size": 12.2}, "LDA against r²SCAN+rVV10": {"on_each_member's_sign": {"agree": 2, "disagree": 0}, "on_each_pair's_order": {"agree": 1, "disagree": 0}, "mean_difference": -0.62, "mean_absolute_difference_as_percent_of_the_mean_size": 11.6, "mean_absolute_difference_in_changes_between_members_as_percent_of_their_mean_size": 29.3}, "HSE06 against r²SCAN+rVV10": {"on_each_member's_sign": {"agree": 2, "disagree": 0}, "on_each_pair's_order": {"agree": 0, "disagree": 1}, "mean_difference": 1.23, "mean_absolute_difference_as_percent_of_the_mean_size": 23.1, "mean_absolute_difference_in_changes_between_members_as_percent_of_their_mean_size": 117.1}, "dielectric-dependent hybrid against r²SCAN+rVV10": {"on_each_member's_sign": {"agree": 2, "disagree": 0}, "on_each_pair's_order": {"agree": 0, "disagree": 0, "too_close_to_tell": 1}, "mean_difference": 1.64, "mean_absolute_difference_as_percent_of_the_mean_size": 30.9, "mean_absolute_difference_in_changes_between_members_as_percent_of_their_mean_size": 100.0}}}]}